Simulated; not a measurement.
{"formula": "MnFe3(PO4)4", "space_group": "Pm", "property": "refractive index and optical absorption", "method": {"name": "r²SCAN+U by independent particles, moved to HSE06's gap, without excitons, local fields, phonons or spin–orbit coupling", "program": "dft", "known_error": "We have no test on magnets, and in our tests on 54 other crystals with direct gaps over 1.2 eV, it missed the refractive index measured below the gap by 3% on average."}, "notes": ["In a magnet one shift for all transitions is crude, and those within an ion's own shell, which colour many such crystals, are missing.", "The onsets share the error of HSE06's gap. In our tests on 44 magnetic insulators of 3d metals, HSE06 missed the measured gap, mostly an edge of absorption, by 0.7 eV on average, and was usually too wide.", "The remaining notes are on the crystal's structure and ground state.", "In our tests on oxides, the gap in r²SCAN with a U missed measured ones by 0.5 eV on average, and was about as often too wide as too narrow.", "r²SCAN+U can choose the wrong magnetic order, or give one to a crystal that really has none."], "values": {"refractive_index_at_long_wavelengths": 1.85, "electronic_permittivity": 3.43, "refractive_index_at_589_nm": 1.91, "refractive_index_at_589_nm_by_polarisation": {"at 21° from a": 1.87, "along b": 1.9, "at 22° from c": 1.96}, "birefringence_at_long_wavelengths": 0.077, "birefringence_at_589_nm": 0.094, "abbe_number": 16, "onset_of_direct_absorption_at_1_per_μm_eV": 2.9, "onset_above_band_gap_eV": 0.0, "onset_of_direct_absorption_at_10_per_μm_eV": 4.19, "direct_absorption_at_589_nm_per_μm": 0, "efficiency_of_an_ideal_solar_cell_0.5_μm_thick_by_direct_absorption_percent": 4.8}, "structure": {"cell": {"a": 4.802, "b": 5.84, "c": 9.797, "beta": 90.54}, "sites": [["Mn", "1a", 0.0197, 0, 0.0001], ["Fe", "1a", 0.3985, 0, 0.5072], ["Fe", "1b", 0.5016, 0.5, 0.0589], ["Fe", "1b", 0.8994, 0.5, 0.556], ["P", "1a", 0.5484, 0, 0.1845], ["P", "1a", 0.8505, 0, 0.6887], ["P", "1b", 0.0483, 0.5, 0.8755], ["P", "1b", 0.3426, 0.5, 0.3757], ["O", "1a", 0.1609, 0, 0.6647], ["O", "1a", 0.232, 0, 0.1595], ["O", "1a", 0.5978, 0, 0.3378], ["O", "1a", 0.7916, 0, 0.8415], ["O", "1b", 0.1087, 0.5, 0.724], ["O", "1b", 0.2793, 0.5, 0.2243], ["O", "1b", 0.6541, 0.5, 0.4012], ["O", "1b", 0.7388, 0.5, 0.9005], ["O", "2c", 0.1999, 0.2968, 0.9492], ["O", "2c", 0.1974, 0.2956, 0.4509], ["O", "2c", 0.6911, 0.2066, 0.1139], ["O", "2c", 0.7007, 0.2039, 0.6148]], "relaxed_in": "r²SCAN+U (U = 1.7 eV on Mn and 2.5 eV on Fe)", "starting_structure": "a calculated one from the Materials Project"}, "ground_state": {"method": "r²SCAN+U", "program": "dft", "energy_above_hull_meV_per_atom": 7, "magnetic_order": "antiferromagnetic"}, "notes_on_the_results": {"notes": ["Every transition is moved up by 1.39 eV, which makes the least direct gap 2.90 eV, as in HSE06. That is also its band gap.", "The transition across r²SCAN+U's least direct gap is weak: its Kane energy 2|p|²/m is 0.25 eV, as a mean over polarisations. No transition at that point up to 3.0 eV higher has a mean Kane energy of 1 eV.", "Some polarisation reaches 1 per μm at 2.90 eV, and at 3.68 eV all of them do, a spread of 0.77 eV. The first polarisation lies along b and the last at 18° from a, 90° apart. In between, the strongest absorption falls back to 0.83 per μm, at 3.39 eV.", "Up to 10 eV, the mean ε₂, smoothed by 0.1 eV, has peaks of 0.33 at 3.1 eV, 2.9 at 4.8 eV and 2.4 at 6.1 eV.", "Sunlight (AM1.5G) offers 2.4 mA/cm² above the band gap of 2.90 eV, of which a film 500 nm thick on a mirror, with no reflection at its front, absorbs 2.0. With only the radiative loss of a perfect absorber with that gap, a film's efficiency would be 4.8%."]}, "run_times": {"this_property": ["HSE06 single point with band energies (48 atoms, 18 k-points, bands at 7 k-points, spin-polarised): 2.4 min on 32 vCPUs (Intel Xeon).", "r²SCAN+U single point with independent-particle optics (48 atoms, 84 k-points, 42-point k-mesh for the optics, 345 bands, k·p interpolation between the k-points, spin-polarised): 2.1 min on 16 vCPUs (AMD EPYC).", "r²SCAN+U single point with independent-particle optics (48 atoms, 84 k-points, 1 k-point for the optics, 105 empty bands, spin-polarised): 74 s on 16 vCPUs (AMD EPYC).", "Together these used 2.2 vCPU-hours."]}}